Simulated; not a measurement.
{"formula": "RhF3", "space_group": "Cmc2_1", "property": "Bader charges", "method": {"name": "r²SCAN, with Bader's analysis of the density", "program": "our DFT code", "known_error": "In our tests on over 100 crystals, our DFT code's and VASP's mean charges of an element differed by 0.01 e in the median, and by about 0.3 e at most, in perchlorates, where our DFT code's match a calculation with all the electrons."}, "notes": ["A Bader charge is not an oxidation state: in a salt it's usually smaller, and in an alloy it also counts how the atoms share the space.", "Our own script averages the atoms' charges, and gives any maximum of the density on a bond between two like atoms of a non-metal or metalloid to those atoms."], "caution": "The crystal's structure or ground state is in some doubt; see the notes after the results.", "structure": {"cell": {"a": 7.596, "b": 10.523, "c": 5.308}, "sites": [["Rh", "8b", 0.245, 0.1247, 0], ["F", "4a", 0, 0.1569, 0.0909], ["F", "4a", 0, 0.4087, 0.4251], ["F", "8b", 0.2076, 0.0412, 0.6706], ["F", "8b", 0.2171, 0.2916, 0.8285]], "relaxed_in": "r²SCAN", "starting_structure": "a guess, made by putting other elements into another crystal's structure, and relaxing or resizing it with learned potentials"}, "values": {"mean_charges_e": {"Rh": 1.74, "F": -0.58}, "mean_basin_volumes_Å3": {"Rh": 12.4, "F": 13.2}}, "ground_state": {"method": "r²SCAN", "program": "our DFT code", "energy_above_hull_meV_per_atom": 91, "magnetic_order": "none"}, "notes_on_the_results": {"notes": ["The remaining notes are on the crystal's structure and ground state.", "The crystal lies 91 meV per atom above another structure of this formula, a measured one (COD 2310599) in space group R-3c.", "In our tests on compounds of Rh, Ir, Pd, Pt or Au with oxygen or a halogen, so narrow a gap in r²SCAN was typically 45 to 65% narrower than HSE06's, which may itself be too wide."]}, "run_times": {"this_property": ["Our DFT code, r²SCAN single point with Bader charges (16 atoms, 192 k-points): 53 s on 4 vCPUs (Intel Xeon)."]}}